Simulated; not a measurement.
{"formula": "Cr2Al", "space_group": "I4/mmm", "property": "surface energy and work function", "of": {"face": "(1 0 1)", "termination": "Cr, with Al at 0.93 Å beneath it as cut"}, "method": {"name": "r²SCAN on a slab", "program": "dft", "known_error": "In our r²SCAN tests on four faces of Fe and Ni, work functions were 0.25 to 1.0 eV too low, and Fe's mean surface energy matched measurement; other magnets' are untested."}, "notes": ["The slab was started in the crystal's magnetic order, and no other was tried at the face.", "The surface stress is rough: in our test on one face of a metal, it went from 0.8 to 1.9 N/m with the mesh and the thickness.", "The moments are sizes, for each element's outermost atoms, however deep those lie. Each is within a sphere whose radius is about 0.4 of its atom's shortest bond, so a change in that bond at the face changes the value by that alone.", "The slab is bare and stoichiometric. A learned potential (PET-OMat) chose its cut and starting positions, from which r²SCAN relaxed it. A reconstruction may have been missed, and no other thickness was tried.", "The remaining notes are on the crystal's structure and ground state.", "r²SCAN puts the magnetic metals Cr, Fe and Co too low in energy beside many of their compounds, so one that has been made can seem unstable, most of all where that element is among its competing phases.", "r²SCAN can give a metal moments that are too large, or that the real one lacks, and can choose the wrong order."], "structure": {"cell": {"a": 3.01, "c": 8.852}, "sites": [["Cr", "4e", 0, 0, 0.3253], ["Al", "2a", 0, 0, 0]], "relaxed_in": "r²SCAN", "starting_structure": "a calculated one from the Materials Project", "slab": {"atoms": 24, "thickness_A": 11.4, "surface_cell": {"a": 3.01, "b": 9.35, "gamma": 90.0}}}, "values": {"surface_energy_J_per_m2": 2.19, "work_function_eV": 3.81, "tensile_surface_stress_averaged_over_directions_N_per_m": 1.2, "outer_atoms_move_out_from_slab_middle_A": {"Cr": 0.16}, "moment_within_spheres_of_topmost_atoms_μB": {"Cr": 3.56}, "their_moment_within_spheres_in_the_crystal_μB": {"Cr": 2.38}}, "ground_state": {"method": "r²SCAN", "program": "dft", "energy_above_hull_meV_per_atom": 15, "magnetic_order": "antiferromagnetic"}, "notes_on_the_results": {"notes": ["The cut breaks 28.4 Cr–Al (2.63 Å), 28.4 Cr–Cr (2.51 to 3.01 Å) and 7.1 Al–Al (3.01 Å) bonds per nm², for the two new faces together."]}, "run_times": {"this_property": ["The learned potential PET-OMat, first guess at the structure, which DFT may not use (6 atoms): 10 s on 4 vCPUs (AMD EPYC).", "The learned potential PET-OMat, screening and relaxations of candidate slabs, 3 runs (at most 96 atoms): from 28 s (1 face) to 1.7 min (12 faces) on 16 vCPUs (Intel Xeon), summing to 2.7 min.", "r²SCAN relaxation in a fixed cell, 3 runs (spin-polarised, cell with vacuum): from 84 s (12 atoms, 144 k-points, 4 steps) to 5.8 min (24 atoms, 48 k-points, 4 steps) on 16 vCPUs, summing to 10 min.", "r²SCAN single point, 6 runs (spin-polarised): from 9 s (6 atoms, 2,592 k-points) to 2.9 min (30 atoms, 91 k-points, cell with vacuum) on 16 vCPUs, summing to 7.2 min.", "Together these used 5.4 vCPU-hours.", "These runs were for 3 cuts of its faces together."]}}